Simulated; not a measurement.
{"property": "hyperfine couplings of a paramagnetic defect, as ESR and ENDOR would see them", "host": "diamond", "formula": "C", "defect": "Na on a site of C", "symbol": "Na_C", "charge": -1, "spin_S": "1", "method": "Every coupling is calculated by DFT, and not measured, in the plane-wave PAW program VASP 6.6.1 (a patched build), with the tensors as in Szász, Hornos, Marsman and Gali (Phys. Rev. B 88, 075202). Each is under its method's name: the screened hybrid HSE06; DD-PBE0, an unscreened hybrid with a share of 1/ε∞ = 0.173 of exact exchange (with ε∞ from r²SCAN in our DFT code); the meta-GGA r²SCAN; or the GGA PBEsol. With less exact exchange a trapped carrier tends to spread further. The cell has 216 sites, on r²SCAN's lattice from our DFT code, with the Γ point alone, a cutoff of 400 eV and the PAW files C and Na_pv. The starting structure and the spin came from an earlier search over sites, shapes and spins, in r²SCAN and HSE06 in our DFT code. HSE06 relaxed it at that spin, aiming at forces under 0.05 eV/Å. Each method was then made self-consistent at that one structure and spin, from HSE06's orbitals. The contact term includes VASP's perturbative term for the core's polarisation at C, which VASP finds with a GGA's potential in every method. It leaves out the frozen core's polarisation at Na. The calculation is scalar-relativistic, with no spin–orbit coupling, and so has no g shift and no orbital term. It has no vibrations either. Nuclear spins, moments and abundances are from EasySpin's table, after Stone (IAEA INDC(NDS)-0658 and 0650).", "lab_check": "For nuclei other than transition-metal guests' own, the method passed its check against 73 measured couplings of 45 centres: HSE06's median error in a coupling's size was 7%, with 65 within 30%. DD-PBE0's was 7%, r²SCAN's 10% and PBEsol's 19%. HSE06's median error in 16 measured quadrupole couplings' sizes was 8%, and 58 of 71 centres had the point group of their source's model. Signs weren't checked, and many of the measured values were read from abstracts or from others' tables. Another 8 measured centres have no finished calculation.", "known_error": "In tests in HSE06 on a few centres, the largest coupling of the atom with the most spin changed by up to 7% in a cell twice as large (5 centres, in SiC, AlN, Si₃N₄ and HfO₂), by up to 3% with a higher cutoff and finer grids (9 centres), and by under 1% when relaxed further (10). In the first two of those tests, weaker couplings changed by up to 11% and 6%. All of those were at the Γ point. For five more centres in smaller cells of InGaZnO₄, In₂O₃ and ZnO, three of them at a mean-value point, the higher cutoff and finer grids changed none by over 4%. In narrower gaps the spin reaches further, and the errors are larger: for Se⁺ in Si, in PBEsol, 512 sites on a mesh changed the nearest Si's coupling by about 20%, and a weaker one by over a factor of two. Each PAW file was tested on a few small radicals or free ions, against all-electron X2C in PySCF in the same functional, with the coupling's operator by our own code. Each isotope below has VASP's error in a for the worst test with s-like spin, and for the worst with pure p or d spin, whose a comes from polarisation alone, where there was such a test. Those errors are percentages of the all-electron HSE06 value, and a positive one lies on the side away from zero. With p or d spin, much of r²SCAN's and PBEsol's difference from HSE06 in a is this error in the core's treatment, so b and the atoms' spins compare the functionals more fairly. The field gradients weren't tested in that way. Quadrupole couplings of B, Zn, Ga, Ge and In may be somewhat off. Searching 47 defects again, with three times the random moves, found a state that was over 0.1 eV lower at 5 of their 154 stable charges (3%), all in oxides.", "definitions": "Couplings are for H = S·A·I, with the state's whole spin S, and include the sign of the isotope's magnetic moment. The isotropic part a is the contact term. The axial part b is half of the dipolar principal value of largest size, so an axial tensor has a + 2b along its axis and a − b across it. At g = 2, 28.0 MHz splits a line by 1 mT. Vzz is the electric field gradient's principal value of largest size, and η is |Vxx − Vyy|/|Vzz|. In the methods other than HSE06, b and Vzz are from the principal values whose axes lie nearest to HSE06's. An atom's spin is the net spin, in electrons, of all the space that is nearer to it than to any other atom, so a vacancy's is shared among its neighbours. The parts by angular momentum are those within its PAW sphere, which misses much of a diffuse orbital and can take in some of a neighbour's. Places are in Å from the defect's middle. They and the axes are in the Cartesian frame of the primitive cell below. A small v is a vacancy.", "notes": ["Another state, with Sz = 0, was relaxed too, and in HSE06 lies 0.06 eV above this one. That one has opposed spins, and so is a mixture of spin states, whose own energies usually lie further apart.", "In PBEsol a level is partly filled, or a filled one lies above an empty one, so there the state isn't a gapped ground state at this spin.", "A list of an atom's neighbours stops at twelve, so more can lie within its range of lengths."], "structure_in_HSE06": {"in_words": "One Na lies on a 4-fold site of C, with 12 C at 1.87 to 2.57 Å.", "atoms_as_element_x_y_z_spin": ["Na 0.00 0.00 0.00 0.10", "C -0.96 1.13 1.13 0.58", "C -0.96 -1.14 -1.13 0.58", "C 1.21 1.06 -1.06 0.12", "C 1.21 -1.06 1.06 0.12"]}, "spin_on_all_atoms_by_element": {"HSE06": {"C": 1.9, "Na": 0.1}, "DD-PBE0": {"C": 1.9, "Na": 0.1}, "r²SCAN": {"C": 1.9, "Na": 0.1}, "PBEsol": {"C": 1.89, "Na": 0.11}}, "isotopes": {"²³Na": {"I": "3/2", "γ/2π_MHz/T": 11.269, "Q_barn": 0.104, "natural_abundance_percent": 100.0, "tests_on_radicals": {"with s-like spin": {"all_electron_a_in_HSE06_MHz": 877, "VASP's_error_percent": {"HSE06": -3, "r²SCAN": -13, "PBEsol": -3}}}}, "¹³C": {"I": "1/2", "γ/2π_MHz/T": 10.708, "natural_abundance_percent": 1.07, "tests_on_radicals": {"with s-like spin": {"all_electron_a_in_HSE06_MHz": 288, "VASP's_error_percent": {"HSE06": 1, "r²SCAN": 9, "PBEsol": 5}}, "with pure p spin": {"all_electron_a_in_HSE06_MHz": 83.2, "VASP's_error_percent": {"HSE06": 5, "r²SCAN": 40, "PBEsol": 19}}, "VASP's_error_in_b_in_HSE06_percent": 3}}}, "about_the_shells": "No symmetry was imposed on the runs. The approximate point group has those of the crystal's operations that keep the nearby atoms within 0.07 Å (0.2 Å in a flexible network, if its bonds match), and the main spins and their couplings within 15%, in HSE06 or on a mesh if one was run. Spins and tensors are averaged over it, since the supercell and its k-point often have less symmetry than the defect. Where they split like nuclei by more than that, the group found is too low. A shell is the nuclei of one element that lie about as far from the defect's middle and whose principal values match within about 5% of the largest, by symmetry or by chance. Its values are their mean, and its place, neighbours and axis are those of one of them. Only the defect's own atoms, those with the most spin and the most strongly coupled are given, and none that lies nearly as close to the defect's image in the next cell. The values are for one frozen structure, whose spin can be gathered on fewer atoms than ESR finds. A real centre that hops or tunnels between like distortions shows their average, and one on another of the host's sites may differ.", "approximate_point_group": "C2v", "shells": [{"nucleus": "²³Na", "count": 1, "role": "the defect's own", "place_Å": "0.00 0.00 0.00", "from_the_nearest_atom_with_the_most_spin_Å": 1.87, "neighbours": "12 C at 1.87 to 2.57 Å", "spin_on_each_atom": {"HSE06": 0.102, "DD-PBE0": 0.102, "r²SCAN": 0.102, "PBEsol": 0.107}, "spin_in_its_sphere_in_HSE06": {"s": -0.004, "p": 0.084}, "isotropic_a_MHz": {"HSE06": -18.5, "DD-PBE0": -20.8, "r²SCAN": -13.2, "PBEsol": -10.0}, "axial_b_MHz": {"HSE06": -17.8, "DD-PBE0": -17.7, "r²SCAN": -17.2, "PBEsol": -5.75}, "principal_values_in_HSE06_MHz": [-54.1, -8.19, 6.9], "axis_of_b_in_HSE06": "0.00 0.71 -0.71", "quadrupole_coupling_eQVzz/h_MHz": {"HSE06": -9.39, "DD-PBE0": -9.13, "r²SCAN": -8.43, "PBEsol": -0.67}, "η_in_HSE06": 0.06}, {"nucleus": "¹³C", "count": 2, "role": "the one with the most spin in HSE06", "place_Å": "-0.96 -1.14 -1.13", "neighbours": "3 C at 1.47 to 1.48 Å and 1 Na at 1.87 Å", "spin_on_each_atom": {"HSE06": 0.585, "DD-PBE0": 0.559, "r²SCAN": 0.578, "PBEsol": 0.405}, "spin_in_its_sphere_in_HSE06": {"s": 0.026, "p": 0.396}, "isotropic_a_MHz": {"HSE06": 45.4, "DD-PBE0": 39.1, "r²SCAN": 64.0, "PBEsol": 18.7}, "core's_part_of_a_in_HSE06_MHz": -44.1, "axial_b_MHz": {"HSE06": 36.8, "DD-PBE0": 35.4, "r²SCAN": 37.7, "PBEsol": 25.5}, "principal_values_in_HSE06_MHz": [119, 8.77, 8.55], "axis_of_b_in_HSE06": "0.58 0.58 0.58"}, {"nucleus": "¹³C", "count": 2, "place_Å": "1.21 1.06 -1.06", "from_the_nearest_atom_with_the_most_spin_Å": 3.09, "neighbours": "3 C at 1.47 Å and 1 Na at 1.93 Å", "spin_on_each_atom": {"HSE06": 0.119, "DD-PBE0": 0.131, "r²SCAN": 0.122, "PBEsol": 0.231}, "spin_in_its_sphere_in_HSE06": {"s": 0.006, "p": 0.079}, "isotropic_a_MHz": {"HSE06": 12.6, "DD-PBE0": 11.9, "r²SCAN": 12.6, "PBEsol": 17.9}, "core's_part_of_a_in_HSE06_MHz": -8.53, "axial_b_MHz": {"HSE06": 7.5, "DD-PBE0": 8.14, "r²SCAN": 7.87, "PBEsol": 13.9}, "principal_values_in_HSE06_MHz": [27.6, 5.18, 5.0], "axis_of_b_in_HSE06": "0.64 0.54 -0.54"}, {"nucleus": "¹³C", "count": 2, "place_Å": "-0.73 -2.71 -2.71", "from_the_nearest_atom_with_the_most_spin_Å": 2.24, "neighbours": "4 C at 1.52 to 1.55 Å", "spin_on_each_atom": {"HSE06": 0.04, "DD-PBE0": 0.039, "r²SCAN": 0.04, "PBEsol": 0.031}, "spin_in_its_sphere_in_HSE06": {"s": 0.006, "p": 0.023}, "isotropic_a_MHz": {"HSE06": 22.1, "DD-PBE0": 21.2, "r²SCAN": 23.3, "PBEsol": 15.4}, "core's_part_of_a_in_HSE06_MHz": -2.01, "axial_b_MHz": {"HSE06": 2.45, "DD-PBE0": 2.39, "r²SCAN": 2.47, "PBEsol": 1.86}, "principal_values_in_HSE06_MHz": [27.0, 19.7, 19.5], "axis_of_b_in_HSE06": "0.47 0.62 0.62"}, {"nucleus": "¹³C", "count": 4, "place_Å": "-2.55 -2.71 -0.89", "from_the_nearest_atom_with_the_most_spin_Å": 2.25, "neighbours": "4 C at 1.52 to 1.55 Å", "spin_on_each_atom": {"HSE06": 0.038, "DD-PBE0": 0.037, "r²SCAN": 0.038, "PBEsol": 0.031}, "spin_in_its_sphere_in_HSE06": {"s": 0.006, "p": 0.021}, "isotropic_a_MHz": {"HSE06": 20.6, "DD-PBE0": 19.8, "r²SCAN": 21.6, "PBEsol": 16.0}, "core's_part_of_a_in_HSE06_MHz": -1.88, "axial_b_MHz": {"HSE06": 2.37, "DD-PBE0": 2.31, "r²SCAN": 2.39, "PBEsol": 1.82}, "principal_values_in_HSE06_MHz": [25.3, 18.3, 18.1], "axis_of_b_in_HSE06": "0.62 0.63 0.47"}, {"nucleus": "¹³C", "count": 6, "place_Å": "0.15 -1.82 -1.81", "from_the_nearest_atom_with_the_most_spin_Å": 1.47, "neighbours": "4 C at 1.47 to 1.55 Å", "spin_on_each_atom": {"HSE06": -0.004, "DD-PBE0": -0.002, "r²SCAN": -0.007, "PBEsol": 0.004}, "spin_in_its_sphere_in_HSE06": {"s": -0.004, "p": -0.014}, "isotropic_a_MHz": {"HSE06": -12.1, "DD-PBE0": -10.9, "r²SCAN": -11.1, "PBEsol": -6.86}, "core's_part_of_a_in_HSE06_MHz": 1.25, "axial_b_MHz": {"HSE06": -0.58, "DD-PBE0": -0.6, "r²SCAN": -0.55, "PBEsol": -0.59}, "principal_values_in_HSE06_MHz": [-13.3, -12.0, -11.1], "axis_of_b_in_HSE06": "0.00 -0.71 0.71"}, {"nucleus": "¹³C", "count": 2, "place_Å": "-2.52 0.88 -0.88", "from_the_nearest_atom_with_the_most_spin_Å": 2.56, "neighbours": "4 C at 1.54 to 1.56 Å", "spin_on_each_atom": {"HSE06": 0.016, "DD-PBE0": 0.015, "r²SCAN": 0.017, "PBEsol": 0.011}, "spin_in_its_sphere_in_HSE06": {"s": 0.002, "p": 0.011}, "isotropic_a_MHz": {"HSE06": 6.73, "DD-PBE0": 6.12, "r²SCAN": 7.04, "PBEsol": 2.64}, "core's_part_of_a_in_HSE06_MHz": -1.11, "axial_b_MHz": {"HSE06": -0.64, "DD-PBE0": -0.63, "r²SCAN": -0.65, "PBEsol": -0.57}, "principal_values_in_HSE06_MHz": [7.62, 7.12, 5.45], "axis_of_b_in_HSE06": "0.27 0.68 -0.68"}, {"nucleus": "¹³C", "count": 6, "place_Å": "-3.42 3.58 0.00", "from_the_nearest_atom_with_the_most_spin_Å": 3.65, "neighbours": "4 C at 1.52 to 1.54 Å", "spin_on_each_atom": {"HSE06": 0.011, "DD-PBE0": 0.011, "r²SCAN": 0.012, "PBEsol": 0.009}, "spin_in_its_sphere_in_HSE06": {"s": 0.002, "p": 0.007}, "isotropic_a_MHz": {"HSE06": 5.0, "DD-PBE0": 4.85, "r²SCAN": 5.48, "PBEsol": 3.92}, "core's_part_of_a_in_HSE06_MHz": -0.64, "axial_b_MHz": {"HSE06": 0.85, "DD-PBE0": 0.84, "r²SCAN": 0.89, "PBEsol": 0.68}, "principal_values_in_HSE06_MHz": [6.7, 4.23, 4.08], "axis_of_b_in_HSE06": "-0.62 0.65 -0.44"}], "zero_field_splitting": {"about": "It's for H = D(Sz² − S(S+1)/3) + E(Sx² − Sy²), and has only the electrons' magnetic dipole interaction, in one spin-polarised determinant. That leaves out spin–orbit coupling, which matters beside heavier atoms, or where two spins share one atom or a diatomic. It isn't corrected for spin contamination, which can change it by tens of per cent. A D or an E under about 150 MHz can be wholly the supercell's, and where E is near D/3, D's sign means little. Unless symmetry makes it zero, a small E beside a large D is rough, and is given only as a bound. It missed its check against 8 measured centres in diamond, SiC and h-BN: HSE06's median error in D's size was 42%, with 6 too large, and PBEsol's was 23%.", "D_MHz": {"HSE06": -3133, "DD-PBE0": -2775, "r²SCAN": -3133, "PBEsol": -888}, "size_of_E_MHz": {"HSE06": 836, "DD-PBE0": 769, "r²SCAN": 851, "PBEsol": 269}, "axis_in_HSE06": "0.00 0.71 0.71"}, "agreement_between_methods": {"about": "Each is against HSE06. The overlap is 1 − Σ|s − s′|/Σ(|s| + |s′|) over all atoms, and is 1 where their spins are the same. The counts and the mean are over the shells above that have a principal value of 5 MHz or more in HSE06, and the mean is of the changes' sizes, in the principal value whose axis lies nearest to that of HSE06's largest.", "DD-PBE0": {"overlap_of_the_atoms'_spins": 0.97, "shells_with_the_same_sign_of_a": "8 of 8", "same_strongest_shell": true, "mean_change_in_the_largest_principal_value_percent": 5}, "r²SCAN": {"overlap_of_the_atoms'_spins": 0.98, "shells_with_the_same_sign_of_a": "8 of 8", "same_strongest_shell": true, "mean_change_in_the_largest_principal_value_percent": 8}, "PBEsol": {"overlap_of_the_atoms'_spins": 0.79, "shells_with_the_same_sign_of_a": "8 of 8", "same_strongest_shell": true, "mean_change_in_the_largest_principal_value_percent": 41}}, "host_crystal": {"space_group": "Fd-3m", "primitive_cell_Å": ["0.0000 1.7799 -1.7799", "-1.7799 -1.7799 0.0000", "0.0000 1.7799 1.7799"], "supercell_matrix": [[-3, 0, 3], [-3, 0, -3], [-3, -6, -3]], "nearest_image_Å": 10.7}, "run_times": ["a rough start in PBEsol or PBEsol+U, an HSE06 relaxation, and the couplings in HSE06 and then in the three other methods, in VASP (216 atoms): 2,429 s on 16 vCPUs (AMD EPYC).", "a rough start in PBEsol or PBEsol+U and an HSE06 relaxation of the other state, in VASP (216 atoms): 2,357 s on 16 vCPUs (AMD EPYC)."]}